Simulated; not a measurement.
{"material": "amorphous Sb₄₇S₅₃", "family": "infrared chalcogenide glasses", "design": {"base": "S", "second": "Sb", "second_percent": 47, "third": null, "third_percent": 0, "fourth": null, "fourth_percent": 0}, "nominal_atomic_percent": {"S": 53.0, "Sb": 47.0}, "method": "One cell of this glass, which learned potentials quenched from the melt and DFT then relaxed. One cell's values scatter about the glass's. The melts were cooled under a load, which was chosen to bring six trial glasses near their measured densities. So fast a quench leaves more disorder than a real glass has, and the composition may really crystallise or unmix. VASP then calculated the cells in r²SCAN+rVV10 at one k-point, without spin. A cell counts as relaxed if no force is over 0.15 eV/Å. A learned potential proposes how the ions follow a strain or a field, and directions in which it slides are pinned. That can leave one cell's modulus a fifth too high. The moduli are Voigt's averages, an upper bound. Neighbours are counted within 0.4 Å of the sum of their covalent radii but not across four-membered rings, and their means are over the atoms. The mean bond length averages each kind of bond's median. The formation energy is from the elements' crystals and molecules, whose runs had their own cutoff and k-meshes, with no correction. The electrons' responses are plain r²SCAN's. The spectrum is of independent electrons on a finer mesh, with the empty bands raised by HSE06's shift. Tauc's line is fitted where α is 100,000 to 400,000 per cm. The index is at 1550 nm, from that spectrum alone. The index leaves out the defects' absorption, below the Tauc gap or under 0.25 eV in r²SCAN. A nearly gapless cell's index can be a fifth from the others'.", "check_against_measurements": {"summary": "Against measurements on chalcogenide films and glasses, this method's mean error, and its root-mean-square error in a change, were: density 3% low and 4% (32 cases, and 1 with no value); Young's modulus 14% low and 20% (32 cases); index 7% high and 11% (18 cases); dielectric constant κ 4% high and 24% (8 cases, and 2 with no value); Tauc gap 22% low and 29% (27 cases). Over amorphous materials of all sorts, they were 1% high and 2% for 50 bond lengths, and 1% high and 13% for 53 coordination numbers. Between like materials the Tauc gap did no better than predicting no change. There were too few cases to judge dielectric constant κ. No formation energy or thermal conductivity was compared.", "properties": {"density": {"bar": "met", "least_change_taken_as_resolved": "10%"}, "Young's modulus": {"bar": "missed, with an error in a change of 20%, against a bar of 13% and 44% for predicting no change", "least_change_taken_as_resolved": "22%"}, "refractive index": {"bar": "missed, with an error in a change of 11%, against a bar of 3.5% and 22% for predicting no change", "least_change_taken_as_resolved": "13%"}, "mean bond length": {"bar": "missed, with an error in a change of 2.7% among films, against a bar of 2% and 22% for predicting no change", "least_change_taken_as_resolved": "4%"}, "mean coordination number": {"bar": "missed, with an error in a change of 13% (15% among films), against a bar of 10% and 69% for predicting no change", "least_change_taken_as_resolved": "17%"}}, "failed": {"Tauc gap, between like materials": "an error in a change of 29%, against a bar of 9% and 24% for predicting no change"}}, "atoms_in_the_cell": {"S": 54, "Sb": 48}, "density_g_per_cm3": 4.257, "youngs_modulus_gpa": 19.543, "mean_coordination": 2.51, "mean_bond_length_angstrom": 2.552, "formation_energy_ev_per_atom": -0.146, "bulk_modulus_gpa": 14.462, "shear_modulus_gpa": 7.665, "failures": [], "structure_from_the_learned_potential": {"cubic_cell_side_angstrom": 14.291, "positions_angstrom": {"S": [[4.464, 1.257, 7.735], [0.183, 10.264, 6.558], [13.048, 0.715, 13.112], [4.407, 9.42, 2.642], [9.803, 14.269, 11.709], [4.557, 0.229, 13.382], [9.944, 0.737, 8.403], [2.117, 5.562, 11.7], [4.92, 11.005, 11.498], [7.888, 13.443, 0.385], [12.648, 4.167, 13.554], [9.231, 5.137, 13.949], [0.625, 3.596, 8.959], [5.479, 9.606, 8.092], [9.303, 5.727, 4.857], [3.262, 8.318, 5.488], [3.669, 14.215, 4.637], [0.06, 5.615, 1.964], [13.088, 12.601, 1.251], [3.661, 5.49, 2.716], [10.596, 12.91, 5.195], [10.182, 1.622, 0.855], [6.164, 4.265, 8.923], [7.413, 14.185, 5.795], [6.963, 7.425, 10.494], [14.065, 9.266, 1.612], [3.621, 2.837, 10.79], [1.651, 5.257, 5.659], [5.592, 2.382, 1.751], [13.412, 7.645, 12.644], [7.588, 11.244, 3.116], [9.974, 2.248, 4.985], [2.745, 8.929, 13.738], [10.404, 10.61, 11.447], [3.705, 6.613, 8.657], [2.28, 3.145, 0.088], [3.03, 12.164, 8.308], [9.174, 7.814, 2.224], [6.701, 12.942, 9.007], [11.816, 12.052, 8.3], [9.272, 9.324, 8.073], [6.847, 8.163, 5.062], [7.45, 2.382, 12.867], [12.453, 8.514, 9.02], [5.153, 5.506, 5.762], [11.221, 4.275, 2.493], [0.478, 0.93, 3.261], [6.891, 9.603, 0.054], [1.505, 9.716, 10.659], [4.909, 5.838, 13.752], [9.374, 4.446, 10.429], [0.924, 0.311, 10.061], [0.216, 13.48, 5.892], [2.267, 12.052, 1.693]], "Sb": [[11.685, 9.848, 7.111], [7.43, 4.019, 2.435], [13.226, 4.71, 4.032], [0.481, 12.28, 7.985], [1.035, 7.628, 3.064], [13.009, 7.483, 4.817], [9.262, 5.413, 7.362], [10.282, 13.655, 14.044], [4.912, 0.783, 10.126], [7.099, 5.038, 11.131], [3.734, 3.089, 3.233], [0.498, 9.694, 12.984], [4.833, 13.369, 6.764], [3.417, 4.566, 7.28], [3.67, 8.8, 11.436], [10.219, 8.456, 10.155], [6.95, 14.256, 12.539], [2.218, 0.308, 1.636], [6.836, 10.68, 9.919], [4.56, 2.768, 13.456], [2.046, 8.747, 7.576], [12.154, 0.191, 10.787], [0.123, 6.611, 10.623], [8.905, 10.106, 1.326], [12.513, 2.428, 1.009], [6.191, 6.991, 8.116], [11.579, 1.489, 6.704], [11.914, 4.325, 7.26], [7.793, 2.95, 7.474], [3.789, 10.563, 4.725], [2.871, 13.082, 10.673], [12.529, 11.532, 10.667], [12.72, 4.182, 10.033], [1.172, 2.584, 11.128], [0.165, 6.555, 7.157], [5.631, 11.186, 1.488], [5.765, 6.376, 1.764], [0.187, 11.391, 2.857], [2.417, 5.697, 14.202], [9.267, 8.149, 4.685], [0.513, 13.346, 13.918], [9.863, 3.135, 12.578], [9.114, 0.128, 4.0], [6.573, 10.448, 5.836], [11.438, 5.901, 0.563], [9.056, 12.941, 7.293], [6.126, 3.415, 4.969], [1.682, 1.102, 5.428]]}}, "structure_relaxed_by_dft": {"cubic_cell_side_angstrom": 14.35, "positions_angstrom": {"S": [[4.506, 1.253, 7.806], [0.134, 10.108, 6.588], [13.343, 0.841, 13.132], [4.494, 9.566, 2.705], [10.016, 0.363, 11.545], [4.773, 0.209, 13.459], [10.292, 0.593, 8.163], [1.998, 5.443, 11.74], [4.838, 11.07, 11.487], [8.202, 13.453, 0.228], [12.826, 4.22, 13.623], [9.422, 5.321, 14.063], [0.556, 3.589, 9.005], [5.498, 9.628, 8.126], [9.468, 5.86, 4.833], [3.234, 8.34, 5.518], [3.561, 14.242, 4.735], [0.255, 5.461, 2.023], [12.717, 12.324, 1.156], [3.602, 5.387, 2.675], [10.636, 13.319, 4.811], [10.435, 1.594, 0.815], [6.229, 4.315, 8.953], [7.443, 14.288, 5.746], [6.891, 7.439, 10.486], [14.079, 9.066, 1.533], [3.742, 2.822, 10.799], [1.652, 5.284, 5.73], [5.62, 2.405, 1.782], [13.454, 7.655, 12.678], [7.74, 11.356, 3.084], [9.859, 2.506, 5.0], [2.787, 8.829, 13.809], [10.647, 11.009, 11.813], [3.671, 6.538, 8.693], [2.379, 3.025, 0.057], [2.898, 12.288, 8.183], [9.196, 7.942, 2.156], [6.801, 12.965, 8.972], [11.785, 11.921, 7.822], [9.323, 9.467, 8.459], [6.854, 8.161, 5.073], [7.616, 2.467, 13.131], [12.534, 8.742, 9.457], [5.146, 5.297, 5.795], [11.365, 4.246, 2.518], [0.394, 1.192, 3.353], [6.858, 9.775, 0.031], [1.456, 9.769, 10.782], [4.955, 5.766, 13.867], [9.409, 4.629, 10.548], [0.978, 0.417, 9.934], [14.259, 13.411, 5.742], [1.84, 12.06, 2.401]], "Sb": [[11.585, 9.558, 7.325], [7.412, 4.052, 2.556], [13.342, 4.629, 4.057], [0.022, 12.211, 7.873], [1.14, 7.557, 3.018], [13.146, 7.409, 4.742], [9.356, 5.629, 7.341], [10.545, 13.83, 13.786], [4.954, 0.714, 10.173], [7.113, 5.125, 11.237], [3.742, 2.925, 3.269], [0.53, 9.677, 13.156], [4.803, 13.41, 6.845], [3.404, 4.471, 7.334], [3.639, 8.855, 11.477], [10.361, 8.826, 10.616], [7.141, 0.086, 12.57], [1.799, 0.085, 1.663], [6.822, 10.772, 9.972], [4.7, 2.738, 13.579], [2.043, 8.78, 7.635], [12.428, 0.321, 10.735], [0.107, 6.641, 10.647], [8.956, 10.253, 1.222], [12.742, 2.431, 0.974], [6.133, 6.848, 8.133], [11.669, 1.576, 6.392], [11.936, 4.401, 7.275], [7.979, 3.166, 7.547], [3.842, 10.599, 4.83], [2.769, 13.108, 10.525], [12.901, 11.872, 11.322], [12.734, 4.219, 10.037], [1.304, 2.671, 11.184], [0.165, 6.603, 7.163], [5.73, 11.342, 1.558], [5.699, 6.343, 1.849], [13.968, 11.167, 2.905], [2.465, 5.551, 14.335], [9.248, 8.276, 4.595], [0.092, 13.03, 13.878], [9.973, 3.303, 12.654], [8.932, 0.467, 3.861], [6.597, 10.411, 5.986], [11.635, 5.925, 0.645], [9.302, 12.981, 6.936], [6.189, 3.15, 5.074], [1.506, 0.91, 5.577]]}}, "run_times": ["melt and quench on a learned NEP in LAMMPS, and an anneal on PET-MAD-S 1.6, 6 runs (98 to 102 atoms): 1,038 to 1,105 s each on 4 vCPUs (AMD EPYC).", "r²SCAN+rVV10 relaxation in VASP, 6 runs (98 to 102 atoms): 253 to 997 s each on 16 vCPUs (AMD EPYC, Intel Xeon).", "r²SCAN response to a field in VASP, 3 runs (98 to 102 atoms): 2,310 to 2,393 s each on 16 vCPUs (AMD EPYC).", "r²SCAN+rVV10 force constants in VASP, 2 runs (98 to 102 atoms): 546 to 966 s each on 16 vCPUs (AMD EPYC, Intel Xeon).", "r²SCAN+rVV10 elastic constants in VASP, 6 runs (98 to 102 atoms): 655 to 2,124 s each on 16 vCPUs (AMD EPYC, Intel Xeon).", "HSE06 levels in VASP, 4 runs (98 to 102 atoms): 139 to 240 s each on 16 vCPUs (AMD EPYC, Intel Xeon).", "r²SCAN optical spectrum in VASP, 4 runs (98 to 102 atoms): 535 to 795 s each on 16 vCPUs (AMD EPYC).", "r²SCAN response to a field in VASP, with no result: 10,128 s on 16 vCPUs (AMD EPYC).", "r²SCAN+rVV10 force constants in VASP, with no result: 161 s on 16 vCPUs (Intel Xeon)."]}